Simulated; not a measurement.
{"formula": "Fr2RbScCl6", "space_group": "Fm-3m", "property": "band gap", "method": {"name": "HSE06, without phonons or spin–orbit coupling, but for the values that name the coupling", "program": "dft"}, "notes": ["The change that spin–orbit coupling makes to the gap is from HSE06 made self-consistent with it.", "The remaining notes are on the crystal's structure and ground state.", "Nearly all the compounds of Fr from which the hull is built are copies of like elements' compounds, so a missing competing phase is likelier than usual."], "values": {"band_gap_eV": 5.74, "gap_type": "direct", "valence_top_at": "X", "conduction_bottom_at": "X", "least_direct_gap_eV": 5.74, "band_gap_with_spin_orbit_eV": 5.72, "gap_type_with_spin_orbit": "indirect, but nearly direct", "least_direct_gap_with_spin_orbit_eV": 5.75}, "structure": {"cell": {"a": 11.061}, "sites": [["Fr", "8c", 0.25, 0.25, 0.25], ["Rb", "4a", 0, 0, 0], ["Sc", "4b", 0.5, 0.5, 0.5], ["Cl", "24e", 0.276, 0, 0]], "relaxed_in": "r²SCAN+rVV10", "starting_structure": "a guess, made by putting other elements into another crystal's structure, with its cell estimated from like compounds, by learned potentials and a fit to DFT's volumes"}, "ground_state": {"method": "r²SCAN+rVV10", "program": "dft", "energy_above_hull_meV_per_atom": 6, "band_gap_eV": 4.59, "band_gap_with_spin_orbit_eV": 4.57, "magnetic_order": "none"}, "notes_on_the_results": {"notes": ["The valence bands are as high at Γ, to within 0.01 eV."], "on_the_method": {"known_error": "In our tests on ten ionic halides to which it gave 4 to 6 eV, HSE06 was 1.1 to 2.6 eV narrower than the measured band gap."}}, "run_times": {"this_property": ["HSE06 single point with band energies (10 atoms, 16 k-points, bands at 2 k-points): 14 s on 16 vCPUs (Intel Xeon).", "HSE06 single point (10 atoms, 16 k-points): 14 s on 16 vCPUs (Intel Xeon).", "HSE06+SOC single point (10 atoms, 16 k-points): 68 s on 32 vCPUs (Intel Xeon).", "Together these used 44 vCPU-minutes."]}}